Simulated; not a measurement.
{"film": "amorphous In–Ga–Zn oxide (In:Ga:Zn = 1:4:1)", "defect": "one added H", "method": "Plane-wave PAW DFT in VASP 6.6.1, with the potentials In_d, Ga_d_GW, Zn, O and H, at 450 eV, in a periodic amorphous cell of about 72 metal atoms, made self-consistent at the one k-point (¼, ¼, ¼). Each run begins with a rough one in PBEsol, which in a charged cell gives a BRMIX warning, as it starts from neutral atoms. Every run is a single point at a structure that r²SCAN relaxed in our DFT code, in a cell that a learned potential had quenched. A defect's structure is a minimum from a search about one site. It needn't be the lowest there, nor its charge the stable one. The cell has one defect for about 100 O, and a uniform background cancels any charge. Its O are matched to the perfect film's by the least movement, which also names any vacant site, and a distance from the defect is from the nearest of that site and its H. r²SCAN and LAK are meta-GGAs, and HSE06 is a screened hybrid. A shift is a core electron's binding energy, as XPS sees it, less its element's mean in the perfect cell. An initial-state shift has no hole, and is that of the depth of r²SCAN's 1s level, for the metals too. A shift with the hole comes from the cost in total energy of taking an electron from one atom's O 1s, In 3d, Ga 2p or Zn 2p shell and out of the cell, while the valence electrons relax, without spin, and the atoms and the other core electrons are held. That cost less the 1s level's depth is set against its mean over eight O, or two atoms of that metal, drawn at random from the perfect cell, and the difference is added to the initial-state shift. A defect's cell is aligned with the perfect one on the levels of the half of the atoms that lie furthest from the defect. The atoms described are any hydroxyl's O, the nearest metal to any H on metal and, where electrons are trapped, the nearby metal or pair of metals whose spheres gain most s electrons in r²SCAN. Beside an H, those must also match the metals that hold the electrons in our DFT code. If that leaves no O or no metal, the most changed one is added, which is that within 4 Å whose 1s level the defect moves most, up or down. In, Ga and Zn count as bonded to O within 2.65, 2.35 and 2.5 Å, and to H within 2.45, 2.2 and 2.25, and H to O within 1.3.", "film's_making": "The film is modelled by 8 cubic, periodic and stoichiometric cells of 174 atoms, with no surface and no hydrogen of their own. A learned potential cooled each from a melt, at 10 K/ps from 1,900 to 700 K, at no pressure. r²SCAN relaxed the cells to zero pressure, though a cube keeps a shear stress of about 1 GPa, and aged them: it put a vacancy (neutral, and +2) or a proton at each O, or a hydride beside each metal atom, relaxed, undid that and relaxed again, and kept any form that was over 0.04 eV lower with no O–O or metal–metal bond. A wider search can still find lower ones. A sputtered or ALD film isn't made so, and its structure may differ.", "known_errors": "An initial-state shift can have the wrong sign beside a defect: in our first 450 or so defects, r²SCAN's hole added 0.4 to 1.0 eV at a hydroxyl, and took 0.3 to 1.0 eV from a metal with trapped electrons, 0.2 ± 0.1 from a hydride's metal and 0.1 ± 0.2 from an O beside a vacancy. Beside a charged defect that was alone, with no free carriers, the shifts would be roughly 0.2 eV higher for each positive charge and lower for each negative one, which can be 100% of them, and that isn't added. The few drawn atoms leave the zero of the shifts with a hole unsure by about 0.04 eV, or 8% of a shift of 0.5 eV. In five defects' cells, a cutoff of 600 eV or four k-points moved r²SCAN's shifts by at most 0.01 eV, or 2% of their mean size. Between gases, such shifts were within about 5% of those of PySCF with all electrons, though each metal had only two or three gases. No larger cell was tried, and no second code has repeated a film.", "lab_check": "Against hydroxyls' measured O 1s shifts in eight crystalline hydroxides and oxyhydroxides, r²SCAN's were 14% (0.16 eV) off on average, mostly too small, which passes our bar of 25%. LAK's and HSE06's were 12% off. In amorphous InGaZnO₄, ZnGa₂O₄ and ZnAl₂O₄, seven separations of O 1s from a metal's line, less the same in that metal's own oxide, were 92% (0.23 eV) off in r²SCAN, which misses that bar, though the sources themselves scatter by 0.1 to 0.3 eV. The shifts of metal–metal bonds in GaSe and InSe had the right sign and were 33% too small, but are too few for a test. No shift at a vacancy or a hydride was checked.", "series": "XPS shifts: added H atoms in amorphous In–Ga–Zn oxide (In:Ga:Zn = 1:4:1)", "cell": {"name": "cell 5, site 85", "atoms_with_no_defect": "In12 Ga48 Zn12 O102", "side_Å": 12.86, "film's_density_g/cm³": 5.53}, "charge": "−1", "hydrogen_is": "H on metal", "atoms_within_4_Å_of_the_defect_or_described_below,_by_their_numbers_in_this_cell,_xyz_in_Å": "H 174: 0.00 0.00 0.00; Ga 52: -1.59 -0.81 -0.23; In 4: 1.29 -1.28 -0.62; O 169: -0.55 -2.27 -0.74; O 149: -1.98 -0.15 1.53; O 158: -1.82 0.47 -1.76; O 88: -0.77 2.49 0.47; O 118: 2.03 1.76 -0.01; Ga 43: -1.20 2.12 -1.30; O 77: 1.47 -0.15 -2.35; Ga 39: -1.78 1.66 1.74; O 83: 2.47 -1.55 1.08; O 85: 0.62 0.00 3.07; Zn 63: 2.06 1.57 -1.90; O 73: 0.38 2.66 -2.01; In 2: -1.08 -1.42 3.11; O 139: -3.20 -1.71 -0.49; Ga 18: 2.38 -0.53 2.78; In 8: 1.00 3.63 0.23; Ga 21: -0.76 -3.74 0.39; O 167: -1.78 -2.97 1.72", "about_this_form": ["This form came from a search for H on metal, which usually isn't the lowest at this charge: in r²SCAN a hydroxyl beside a metal–metal bond is often lower."], "atoms": [{"line": "O 1s of atom 169", "is": "the most changed O within 4 Å", "neighbours_(and_how_many_O_each_metal_has)": "Ga at 1.86 Å (4 O), Ga at 1.87 Å (4 O), In at 2.10 Å (4 O)", "from_the_defect_Å": 2.46, "in_the_perfect_film": "Ga at 1.81 Å (4 O), Ga at 1.90 Å (4 O), In at 2.09 Å (5 O)", "moved_from_there_Å": 0.59, "initial-state_shift_in_r²SCAN_eV": -0.53, "of_which_the_change_from_the_perfect_film_eV": -0.62, "shift_with_the_hole_eV": {"r²SCAN": -0.47, "LAK": -0.48, "HSE06": -0.48}}, {"line": "Ga 2p of atom 52", "is": "the nearest metal to an H on metal", "neighbours": "O at 1.87, 1.87, 1.91 and 2.01 Å; H at 1.80 Å; nearest metal In at 2.95 Å", "from_the_defect_Å": 1.8, "in_the_perfect_film": "O at 1.81, 1.81, 1.84 and 1.94 Å; nearest metal Ga at 3.04 Å", "moved_from_there_Å": 0.21, "initial-state_shift_in_r²SCAN_eV": 0.0, "of_which_the_change_from_the_perfect_film_eV": -0.24, "shift_with_the_hole_eV": {"r²SCAN": -0.15, "LAK": -0.15, "HSE06": -0.17}}], "other_atoms_within_4_Å": {"columns": "the atom (and its neighbours), its distance from the defect in Å, its initial-state shift in r²SCAN, and the change in that from the perfect film, in eV", "rows": ["In 4 (4 O and 1 H, was 5 O) 1.92 -0.36 0.00", "O 149 (InGa2) 2.50 0.08 -0.23", "O 158 (Ga3) 2.58 0.76 -0.45", "O 88 (InGa2) 2.65 0.19 -0.34", "O 118 (InGaZn) 2.69 -0.62 -0.19", "Ga 43 (4 O) 2.76 0.28 -0.33", "O 77 (InGaZn) 2.78 -0.34 0.08", "Ga 39 (4 O) 2.99 -0.05 -0.10", "O 83 (In2Ga2, was InGa2) 3.11 -0.18 0.13", "O 85 (InGa2) 3.13 -0.56 -0.04", "Zn 63 (4 O) 3.21 -0.04 -0.29", "O 73 (InGa2Zn) 3.36 0.36 -0.49", "In 2 (6 O) 3.58 -0.04 -0.01", "O 139 (InGa2) 3.67 -0.14 -0.34", "Ga 18 (5 O) 3.70 0.03 0.07", "In 8 (6 O, was 5 O) 3.77 0.04 -0.39", "Ga 21 (4 O) 3.84 -0.72 -0.27", "O 167 (InGa2) 3.86 -0.29 -0.09"]}, "initial-state_shifts_in_r²SCAN_of_the_cell's_102_O": {"mean_change_from_the_perfect_film_of_the_11_within_4_Å_eV": -0.24, "greatest_eV": {"here": 0.82, "at_the_same_sites_in_the_perfect_film": 1.21}, "number_over_+0.8_eV": {"here": 1, "at_the_same_sites_in_the_perfect_film": 3}}, "rough_addition_to_the_shifts_beside_the_defect_if_it_were_alone,_with_no_background_or_free_carriers,_as_a_point_charge_in_the_film's_calculated_static_permittivity_eV": -0.22, "mean_seconds_for_one_hole_on_16_vCPUs,_with_the_last_two_starting_from_r²SCAN's_orbitals": {"the start in PBEsol": 270, "r²SCAN": 494, "LAK": 541, "HSE06": 3346}, "run_times": ["r²SCAN ground state, with core levels and field gradients, in VASP, 2 runs (174 to 175 atoms): 490 to 650 s each on 16 vCPUs (Intel Xeon).", "single points with a core hole in r²SCAN, then LAK, then HSE06, in VASP, 2 runs (175 atoms): 4,481 to 4,825 s each on 16 vCPUs (AMD EPYC, Intel Xeon).", "LAK ground state, with core levels and field gradients, in VASP (175 atoms): 722 s on 16 vCPUs (Intel Xeon).", "HSE06 ground state, with core levels and field gradients, in VASP (175 atoms): 3,556 s on 16 vCPUs (AMD EPYC)."]}